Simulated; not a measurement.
{"formula": "K2NaUBr8", "space_group": "P2/m", "property": "refractive index and optical absorption", "method": {"name": "r²SCAN+U by independent particles, moved to HSE06's gap, without excitons, local fields, phonons or spin–orbit coupling", "program": "dft", "known_error": "We have no test on magnets, and in our tests on 54 other crystals with direct gaps over 1.2 eV, it missed the refractive index measured below the gap by 3% on average."}, "notes": ["Spin–orbit coupling, which is left out, splits a partly filled f shell, and may change the gap and this spectrum markedly.", "The onsets share the error of HSE06's gap. We have no test on such magnets, and in our tests on four magnetic dioxides of actinides HSE06 missed the measured gap by 0.3 eV on average.", "Coordinates of k are in the reciprocal axes of the conventional cell.", "The remaining notes are on the crystal's structure and ground state.", "The ground state's moments on uranium are the spins alone, without the orbital moments that spin–orbit coupling brings. The real moments on uranium, and their order, may be quite different, or they may vanish.", "In our tests on UO₂, CeO₂ and CeF₃, the gap in r²SCAN+U was about 1 to 3 eV too narrow (against the measured gaps in Chen and Kaltsoyannis, J. Phys. Chem. C 126, 11426, 2022; Lukens et al., Chemical Science, 2023; and Itoh et al., Journal of Luminescence, 2009).", "With spin–orbit coupling a gap in r²SCAN+U is usually too narrow, so it needn't be nearer the real one than the gap without.", "r²SCAN+U can choose the wrong magnetic order, or give one to a crystal that really has none."], "caution": "Some of these results are doubtful; see the notes after them.", "structure": {"cell": {"a": 6.6, "b": 9.49, "c": 7.597, "beta": 92.62}, "sites": [["K", "2i", 0, 0.2313, 0], ["Na", "1g", 0.5, 0, 0.5], ["U", "1h", 0.5, 0.5, 0.5], ["Br", "2m", 0.2248, 0, 0.2234], ["Br", "2n", 0.2697, 0.5, 0.1936], ["Br", "4o", 0.2651, 0.2973, 0.6304]], "relaxed_in": "r²SCAN+U (U = 1 eV on uranium)", "starting_structure": "a calculated one from the Alexandria database"}, "values": {"refractive_index_at_long_wavelengths": 1.77, "electronic_permittivity": 3.15, "refractive_index_at_589_nm": 1.8, "refractive_index_at_589_nm_by_polarisation": {"at 32° from a": 1.67, "along b": 1.85, "at 35° from c": 1.92}, "birefringence_at_long_wavelengths": 0.062, "birefringence_at_589_nm": 0.252, "abbe_number": null, "onset_of_direct_absorption_at_1_per_μm_eV": 1.77, "onset_above_band_gap_eV": 0.07, "onset_of_direct_absorption_at_10_per_μm_eV": 3.05, "direct_absorption_at_589_nm_per_μm": 7.5, "efficiency_of_an_ideal_solar_cell_0.5_μm_thick_by_direct_absorption_percent": 24.0}, "ground_state": {"method": "r²SCAN+U", "program": "dft", "energy_above_hull_meV_per_atom": 82, "magnetic_order": "ferromagnetic", "kind_of_order_is_decided_in_this_method": false}, "notes_on_the_results": {"notes": ["Every transition is moved up by 0.94 eV, which makes the least direct gap 1.75 eV, as in HSE06. The band gap in HSE06 is 1.71 eV, and without phonons nothing is absorbed between the two.", "The transition across r²SCAN+U's least direct gap, at a point near k = (0.34, 0.04, 0.29), is forbidden or nearly so: its Kane energy 2|p|²/m is under 0.01 eV. No transition at that point up to 3.0 eV higher has a mean Kane energy of 1 eV.", "Some polarisation reaches 1 per μm at 1.75 eV, and at 2.11 eV all of them do, a spread of 0.36 eV. The first polarisation lies at 40° from a and the last at 24° from c, 72° apart.", "Up to 9 eV, the mean ε₂, smoothed by 0.1 eV, has 6 peaks, of which the lowest in energy and the most prominent are 0.90 at 2.1 eV, 1.6 at 3.7 eV, 3.3 at 5.3 eV and 2.7 at 7.2 eV.", "Light of 589 nm lies above the direct gap, so the index there is the real part of a complex one, which we haven't tested and which can change fast with the wavelength. The mean index doesn't rise from 656 nm to 486, where it is 1.92 and 1.82, so it has no Abbe number.", "Sunlight (AM1.5G) offers 22.3 mA/cm² above the band gap of 1.71 eV, of which a film 500 nm thick on a mirror, with no reflection at its front, absorbs 18.6. With only the radiative loss of a perfect absorber with that gap, a film's efficiency would be 24.0%. That is as uncertain as the absorption near the edge.", "The shift exceeds the gap that it corrects, so the strength of the absorption near the edge is uncertain. Where that absorption is strong, the index is uncertain too, even at long wavelengths. In a magnet one shift for all transitions is crude, and those within an ion's own shell, which colour many such crystals, are missing. With uranium, spin–orbit coupling could lower the edge by anything from almost nothing to about 1.2 eV, and no value from this spectrum is corrected for that. If p, d or f levels of uranium form a band edge, spin–orbit coupling mixes them, which can brighten a weak or forbidden transition, though not one that parity forbids, and can shrink the spread between polarisations. r²SCAN+U misplaces the f levels of uranium, so the transitions from or to them are unreliable.", "The remaining notes are on the crystal's structure and ground state.", "The magnetic order is undecided, since the lowest states are too close to rank with confidence."]}, "run_times": {"this_property": ["HSE06 single point with band energies, 2 runs (12 atoms, 20 k-points, bands at 8 k-points, spin-polarised): 7.6 to 9.6 min each on 16 vCPUs (Intel Xeon).", "PBEsol+U single point, 2 runs (12 atoms, 8 k-points, spin-polarised): 7 to 46 s each on 4 vCPUs (AMD EPYC).", "PBEsol+U search for the lowest filling of the orbitals (12 atoms, 8 k-points, spin-polarised, light settings): 1.9 min on 4 vCPUs (AMD EPYC).", "r²SCAN+U single point with independent-particle optics, 2 runs (12 atoms, 90 k-points, spin-polarised): 37 s (1 k-point for the optics, 34 empty bands) and 13 min (92 empty bands, k·p interpolation between the k-points) on 16 vCPUs.", "Together these used 8.3 vCPU-hours."]}}